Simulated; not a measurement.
{"material": "amorphous SiO₂/largely crystalline HfO₂ with an oxide layer of 75% Ga and 25% Be", "family": "dipole layers between amorphous silica and largely crystalline hafnia", "design": {"dopant": "Be", "codopant": "Ga", "share": 75}, "added_cations_1e14_per_cm2": {"Be": 1.81, "Ga": 5.44}, "method": "Learned potentials made this structure. NEP89 quenched the two films, and PET-MAD relaxed them, and then, with every mass set to 25 u, melted the middle of the stack at 5000 K, held it at 3200 K for 4.5 ps, cooled it to 1400 K in 9 ps and then to 100 K, and relaxed it. r²SCAN at 500 eV (PAW, Γ point, dipole correction) then relaxed it for up to 12 steps, towards 0.12 eV/Å. Atoms tagged 0 stayed where the potentials put them, and those tagged 2 moved as one body. The undoped stacks' and crystalline oxides' values were calculated beforehand in the DFT code, with the same PAW files. A threshold shift is the vacuum step of a blank, which is the same stack with a layer of HfO₂, less this stack's.", "check_against_measurements": "This method missed its check: for six elements, differences between mean shifts were 0.32 V off, where 0.25 was allowed and predicting no change gives 0.44. That supports a large change's direction, and not its size. The other quantities are unchecked. No measured shift was compared for Be. No measured shift was compared for Ga.", "limits": "There is no silicon channel, gate metal or fixed charge, and the layer was put at the interface by hand. The potentials have no explicit long-range electrostatics. PET-MAD's energies favour large dipoles more than r²SCAN's do, so it probably exaggerates differences between layers. The slab's free faces can set its gap. The melt's height is fixed by an assumed volume for each oxide, which the added thickness mostly repeats.", "note": "This is one small glass. Its step scatters from glass to glass by 0.6 to 1.2 V, depending on the layer, so only the mean of many is a prediction. A state's shares are as the DFT code divides it among the atoms, and another division would give other shares.", "zero_of_the_shifts": "The blank only adds HfO₂ to HfO₂, which should shift nothing, yet its vacuum step lies 0.26 ± 0.05 V from that of the stack with no layer, for an unknown cause. So the zero of these shifts is unsure by about that much, and those from the blank were mostly more negative than the measured ones.", "threshold_shift_of_all_cells_V": {"mean": 0.163, "standard_error": 0.08, "cells": 128, "mean_from_the_stack_with_no_layer": 0.428}, "r2SCAN": {"vacuum_step_hafnia_less_silica_eV": -2.917, "slab_gap_eV": 3.669, "highest_filled_state_shares": {"Si": 0.03, "O": 0.96, "Hf": 0.0, "Ga": 0.01, "Be": 0.0}, "lowest_empty_state_shares": {"Si": 0.02, "O": 0.54, "Hf": 0.29, "Ga": 0.15, "Be": 0.01}, "threshold_shift_V": 1.301, "largest_force_left_eV_per_angstrom": 0.052, "dopants": {"Be": {"effective_coordination_number": 3.35, "oxygen_bond_angstrom": 1.603, "share_of_its_oxygens_on_Si": 0.14, "share_of_its_oxygens_on_Hf": 0.86}, "Ga": {"effective_coordination_number": 3.74, "oxygen_bond_angstrom": 1.834, "share_of_its_oxygens_on_Si": 0.42, "share_of_its_oxygens_on_Hf": 0.58}}, "Si_O_Si_bridges": 42, "oxygens_on_one_Si": 12, "O_O_bonds": 0}, "structure_from_the_learned_potentials": {"cell_angstrom": [10.5, 10.5, 28.0], "elements": "Si O Si O O O O O O Si O O O O Si Si O Si O Si O O O O Si O Si Si O O Si O O Si Si Si O O O Si O Si O O O Si Si Si Si O O O O O O O O O O O Si Si O O Si O O Si O O O O Hf O O O O O O O O O O O Hf Hf Hf O Hf O O O O O Hf Hf O O Hf O Hf O O O Hf O O O O Hf Hf O O Hf O O O O Hf Hf O O Hf Hf O O Hf O O Hf O O O Hf Hf O O O Hf O Hf O Hf O O O O O O O O Ga Ga O Be Ga Ga O Ga O Be Ga O", "tags": "1110101011001010111000011000011000001001101011011110011011100010000111001111212221121112122211122121222212112221222121112112111221111221122122221111111111111111111", "positions_angstrom": [[4.789, 9.686, 11.44], [10.393, 0.978, 10.052], [1.862, 7.085, 15.73], [9.895, 1.526, 6.014], [7.025, 4.061, 12.875], [2.95, 8.216, 5.292], [4.119, 8.62, 12.453], [3.954, 6.67, 8.717], [0.789, 4.381, 12.318], [10.426, 2.954, 12.715], [7.539, 0.433, 5.246], [5.524, 9.154, 5.217], [1.212, 7.168, 11.761], [8.316, 4.594, 7.658], [7.706, 9.727, 11.287], [4.426, 3.384, 8.54], [5.77, 3.725, 17.938], [7.171, 4.717, 8.803], [2.071, 2.318, 10.322], [0.412, 2.685, 6.557], [1.203, 8.597, 7.203], [1.874, 0.763, 8.181], [1.94, 2.366, 6.141], [7.122, 6.25, 9.388], [7.385, 6.69, 10.941], [10.326, 4.081, 5.992], [7.068, 9.426, 5.687], [8.041, 10.284, 8.287], [0.317, 2.795, 8.186], [5.052, 8.908, 10.004], [10.451, 0.369, 11.557], [9.375, 7.399, 7.237], [2.1, 6.208, 6.786], [9.219, 7.242, 5.62], [4.06, 9.236, 5.946], [2.875, 1.327, 6.991], [0.599, 8.199, 15.749], [3.12, 4.274, 8.211], [8.546, 5.795, 5.295], [7.967, 4.062, 11.56], [6.296, 10.046, 12.007], [1.636, 7.568, 6.013], [8.005, 8.15, 11.158], [5.764, 4.244, 8.187], [7.375, 3.745, 10.095], [3.531, 2.128, 11.098], [8.265, 1.59, 6.122], [3.964, 8.288, 8.972], [1.218, 8.334, 10.653], [4.544, 2.913, 10.085], [7.606, 10.31, 9.797], [0.289, 7.352, 5.087], [3.415, 0.221, 5.948], [9.158, 2.988, 11.724], [2.555, 8.586, 9.745], [9.588, 9.929, 7.951], [6.044, 6.555, 11.84], [3.941, 0.551, 11.213], [8.963, 10.42, 12.036], [7.849, 1.303, 7.701], [10.303, 8.498, 8.001], [2.657, 5.803, 8.261], [1.549, 5.776, 9.436], [7.112, 9.356, 7.319], [8.732, 4.411, 6.114], [4.313, 8.902, 7.498], [8.168, 8.371, 5.086], [1.039, 1.735, 9.199], [3.546, 2.831, 12.529], [0.01, 8.165, 9.564], [4.19, 2.051, 7.637], [7.878, 3.098, 5.621], [4.6, 6.837, 13.148], [2.19, 6.43, 17.204], [0.634, 5.86, 19.251], [3.414, 5.48, 12.136], [0.756, 4.25, 22.913], [4.264, 1.246, 19.122], [4.258, 4.251, 22.913], [0.757, 9.5, 22.914], [9.509, 1.841, 20.904], [6.215, 6.896, 14.541], [2.719, 3.827, 17.544], [7.758, 9.498, 22.913], [7.636, 9.882, 17.368], [4.787, 4.456, 16.248], [5.852, 7.343, 18.811], [4.259, 9.499, 22.914], [2.722, 7.553, 18.879], [6.008, 9.816, 21.094], [6.006, 1.843, 20.904], [9.509, 9.816, 21.093], [9.473, 6.174, 17.142], [2.012, 1.084, 17.025], [0.858, 4.673, 17.637], [2.507, 8.349, 22.484], [4.254, 7.059, 22.851], [8.989, 6.153, 14.264], [9.509, 3.099, 22.486], [9.583, 3.59, 17.257], [4.258, 5.684, 21.383], [7.76, 4.25, 22.914], [7.76, 7.058, 22.854], [4.259, 1.809, 22.861], [9.487, 7.244, 18.897], [2.508, 4.568, 21.095], [2.678, 8.958, 17.236], [6.88, 4.301, 15.711], [9.509, 4.563, 21.091], [6.008, 3.099, 22.487], [9.509, 8.348, 22.485], [4.36, 8.602, 19.152], [0.758, 7.057, 22.858], [4.259, 0.437, 21.388], [2.502, 7.095, 20.9], [4.22, 6.08, 19.2], [0.759, 1.808, 22.86], [4.352, 4.973, 14.333], [7.729, 4.607, 17.591], [0.914, 10.02, 17.425], [2.51, 1.846, 20.906], [6.359, 0.941, 16.956], [9.564, 2.015, 18.703], [2.508, 3.101, 22.488], [7.792, 8.43, 18.741], [4.398, 2.697, 15.691], [2.461, 2.096, 18.644], [6.009, 4.567, 21.096], [6.009, 7.092, 20.902], [6.126, 1.972, 18.809], [7.803, 5.888, 19.252], [0.737, 3.175, 19.045], [7.719, 0.599, 19.166], [7.759, 0.434, 21.386], [0.758, 5.686, 21.384], [5.744, 8.631, 16.862], [6.273, 6.245, 17.119], [7.758, 1.808, 22.856], [0.76, 0.436, 21.387], [1.179, 5.721, 15.138], [7.76, 5.683, 21.384], [9.511, 7.092, 20.902], [6.008, 8.349, 22.484], [2.509, 9.82, 21.097], [3.26, 7.546, 15.022], [0.55, 1.489, 12.584], [9.472, 0.302, 17.214], [7.888, 3.111, 19.011], [8.511, 5.617, 11.49], [0.773, 0.627, 19.201], [0.984, 9.655, 11.566], [4.082, 8.948, 16.049], [1.817, 5.55, 11.208], [4.418, 10.228, 14.858], [3.771, 4.222, 13.04], [5.075, 1.122, 15.632], [7.212, 5.31, 14.181], [10.063, 3.406, 14.219], [10.498, 5.154, 13.888], [0.615, 8.44, 18.725], [6.55, 7.478, 15.992], [9.442, 7.313, 15.62], [8.049, 8.405, 15.972]]}, "structure_after_r2SCAN": {"cell_angstrom": [10.5, 10.5, 28.0], "elements": "Si O Si O O O O O O Si O O O O Si Si O Si O Si O O O O Si O Si Si O O Si O O Si Si Si O O O Si O Si O O O Si Si Si Si O O O O O O O O O O O Si Si O O Si O O Si O O O O Hf O O O O O O O O O O O Hf Hf Hf O Hf O O O O O Hf Hf O O Hf O Hf O O O Hf O O O O Hf Hf O O Hf O O O O Hf Hf O O Hf Hf O O Hf O O Hf O O O Hf Hf O O O Hf O Hf O Hf O O O O O O O O Ga Ga O Be Ga Ga O Ga O Be Ga O", "tags": "1110101011001010111000011000011000001001101011011110011011100010000111001111212221121112122211122121222212112221222121112112111221111221122122221111111111111111111", "positions_angstrom": [[4.808, 9.699, 11.398], [10.405, 0.979, 10.064], [1.847, 7.194, 15.502], [9.895, 1.526, 6.014], [6.98, 4.033, 12.806], [2.95, 8.216, 5.292], [4.102, 8.627, 12.375], [3.954, 6.67, 8.717], [0.782, 4.354, 12.222], [10.429, 2.949, 12.696], [7.539, 0.433, 5.246], [5.524, 9.154, 5.217], [1.208, 7.142, 11.757], [8.316, 4.594, 7.658], [7.721, 9.7, 11.28], [4.426, 3.384, 8.54], [5.747, 3.873, 17.837], [7.173, 4.707, 8.782], [2.074, 2.314, 10.329], [0.412, 2.685, 6.557], [1.203, 8.597, 7.203], [1.874, 0.763, 8.181], [1.94, 2.366, 6.141], [7.15, 6.243, 9.354], [7.403, 6.666, 10.901], [10.326, 4.081, 5.992], [7.068, 9.426, 5.687], [8.041, 10.284, 8.287], [0.317, 2.795, 8.186], [5.067, 8.925, 9.968], [10.459, 0.358, 11.56], [9.375, 7.399, 7.237], [2.1, 6.208, 6.786], [9.219, 7.242, 5.62], [4.06, 9.236, 5.946], [2.875, 1.327, 6.991], [0.59, 8.312, 15.536], [3.12, 4.274, 8.211], [8.546, 5.795, 5.295], [7.959, 4.024, 11.52], [6.309, 10.022, 12.0], [1.636, 7.568, 6.013], [8.019, 8.122, 11.161], [5.764, 4.244, 8.187], [7.394, 3.715, 10.053], [3.54, 2.136, 11.093], [8.265, 1.59, 6.122], [3.964, 8.288, 8.96], [1.22, 8.324, 10.65], [4.545, 2.936, 10.091], [7.62, 10.299, 9.802], [0.289, 7.352, 5.087], [3.415, 0.221, 5.948], [9.143, 2.952, 11.73], [2.564, 8.577, 9.756], [9.588, 9.929, 7.951], [6.039, 6.517, 11.753], [3.972, 0.568, 11.192], [8.975, 10.39, 12.043], [7.849, 1.303, 7.701], [10.303, 8.498, 8.001], [2.657, 5.803, 8.261], [1.517, 5.796, 9.397], [7.112, 9.356, 7.319], [8.732, 4.411, 6.114], [4.313, 8.902, 7.498], [8.168, 8.371, 5.086], [1.042, 1.737, 9.196], [3.555, 2.819, 12.541], [0.009, 8.171, 9.569], [4.19, 2.051, 7.637], [7.878, 3.098, 5.621], [4.573, 6.839, 13.021], [2.195, 6.554, 16.974], [0.623, 5.965, 18.998], [3.409, 5.451, 12.043], [0.759, 4.349, 22.646], [4.258, 1.33, 18.87], [4.26, 4.35, 22.647], [0.76, 9.598, 22.647], [9.512, 1.94, 20.637], [6.2, 6.951, 14.377], [2.743, 3.977, 17.324], [7.76, 9.597, 22.646], [7.645, 10.002, 17.103], [4.648, 4.554, 16.219], [5.86, 7.486, 18.562], [4.262, 9.598, 22.647], [2.724, 7.703, 18.63], [6.011, 9.915, 20.827], [6.009, 1.942, 20.638], [9.512, 9.915, 20.826], [9.488, 6.281, 16.908], [1.982, 1.214, 16.74], [0.84, 4.797, 17.38], [2.51, 8.448, 22.218], [4.257, 7.158, 22.584], [8.946, 6.196, 14.104], [9.511, 3.198, 22.22], [9.58, 3.702, 17.032], [4.261, 5.783, 21.117], [7.763, 4.349, 22.648], [7.763, 7.156, 22.587], [4.262, 1.908, 22.594], [9.486, 7.368, 18.636], [2.51, 4.667, 20.828], [2.694, 9.106, 16.984], [6.844, 4.336, 15.579], [9.511, 4.662, 20.824], [6.011, 3.198, 22.22], [9.511, 8.447, 22.218], [4.359, 8.732, 18.932], [0.761, 7.156, 22.591], [4.262, 0.536, 21.121], [2.505, 7.194, 20.633], [4.216, 6.209, 18.902], [0.761, 1.907, 22.593], [4.299, 5.026, 14.281], [7.714, 4.703, 17.374], [0.907, 10.129, 17.131], [2.512, 1.945, 20.639], [6.385, 1.058, 16.689], [9.576, 2.124, 18.424], [2.511, 3.2, 22.222], [7.799, 8.55, 18.49], [4.377, 2.767, 15.669], [2.464, 2.183, 18.363], [6.012, 4.666, 20.829], [6.012, 7.191, 20.635], [6.119, 2.063, 18.54], [7.817, 6.008, 19.017], [0.758, 3.276, 18.764], [7.709, 0.686, 18.915], [7.762, 0.533, 21.12], [0.76, 5.785, 21.117], [5.734, 8.738, 16.628], [6.277, 6.356, 16.91], [7.761, 1.906, 22.589], [0.762, 0.535, 21.12], [1.148, 5.828, 14.94], [7.763, 5.782, 21.118], [9.514, 7.191, 20.635], [6.011, 8.448, 22.217], [2.512, 9.919, 20.83], [3.249, 7.648, 14.809], [0.532, 1.468, 12.618], [9.472, 0.421, 16.957], [7.89, 3.182, 18.76], [8.516, 5.579, 11.462], [0.802, 0.733, 18.932], [0.993, 9.645, 11.57], [4.09, 9.07, 15.779], [1.807, 5.532, 11.144], [4.479, 10.336, 14.586], [3.751, 4.236, 12.994], [5.098, 1.251, 15.35], [7.157, 5.338, 14.055], [10.092, 3.478, 14.178], [10.456, 5.222, 13.706], [0.615, 8.565, 18.466], [6.545, 7.571, 15.788], [9.434, 7.418, 15.372], [8.047, 8.497, 15.758]]}, "run_times": ["melt and quench of 2 cells with the learned potential PET-MAD, 64 runs (163 atoms): 2,956 to 6,486 s each on 4 vCPUs (AMD EPYC).", "r²SCAN relaxation, 128 runs (163 atoms): 114 to 1,093 s each on 16 vCPUs (AMD EPYC, Intel Xeon).", "HSE06 single point, 4 runs (163 atoms): 380 to 1,127 s each on 16 vCPUs (AMD EPYC, Intel Xeon)."]}